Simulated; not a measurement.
{"material": "amorphous B₅₅Si₂₄Y₂₁ oxide", "nominal_atomic_percent": {"B": 20.99, "O": 61.83, "Si": 9.16, "Y": 8.02}, "how_its_cells_were_made": "The learned potential PET-MAD-S 1.6 cooled 6 melts of about 99 atoms (starting temperature 3600 to 4300 K) at 98 to 120 K/ps, with its pressure corrected to DFT's, to 45% of their starting temperature, and then to 300 K in a few ps. VASP, in r²SCAN+rVV10 without spin, then relaxed each glass's atoms and volume at 0 K. Springs kept the hot anions from pairing. So fast a quench leaves more disorder than a real glass has, and the composition may really crystallise or unmix.", "cell": "Number 2 of 6. One cell's values scatter about the glass's.", "atoms_in_the_cell": {"B": 22, "O": 63, "Si": 9, "Y": 8}, "structure": {"method": "A learned potential's quench, last relaxed in r²SCAN+rVV10 by our DFT code.", "cubic_cell_side_angstrom": 11.031, "positions_angstrom": {"B": [[3.38, 1.37, 4.28], [10.72, 4.0, 8.13], [10.76, 10.16, 1.84], [1.98, 5.16, 8.47], [9.98, 5.98, 1.79], [5.67, 4.39, 8.04], [9.84, 2.47, 10.04], [1.14, 2.0, 7.57], [5.64, 2.32, 4.34], [2.91, 1.17, 10.97], [4.79, 2.85, 6.45], [10.95, 4.74, 3.62], [1.8, 3.49, 4.24], [2.68, 3.07, 9.38], [0.4, 0.24, 5.92], [0.44, 0.92, 0.15], [10.37, 0.87, 3.79], [3.52, 7.38, 10.34], [8.07, 4.6, 1.42], [4.92, 0.34, 9.94], [3.96, 10.12, 4.96], [1.8, 6.95, 6.72]], "O": [[0.66, 4.97, 8.57], [2.54, 7.88, 6.1], [10.7, 1.1, 5.08], [6.65, 0.23, 7.21], [6.6, 7.8, 5.33], [0.56, 3.53, 3.69], [4.45, 10.94, 8.7], [0.48, 6.72, 6.41], [4.64, 7.63, 9.51], [3.65, 6.56, 0.46], [8.47, 10.24, 8.99], [6.33, 8.85, 8.08], [0.06, 1.93, 10.34], [7.91, 10.75, 3.82], [7.33, 7.03, 9.65], [2.42, 2.3, 4.34], [8.38, 9.39, 6.52], [2.35, 4.68, 4.68], [4.57, 10.01, 6.18], [1.12, 0.78, 6.96], [3.02, 0.09, 4.67], [6.53, 3.73, 8.88], [3.81, 5.08, 2.54], [2.23, 7.03, 3.22], [4.61, 3.68, 7.5], [0.74, 9.12, 1.87], [0.04, 5.41, 2.4], [3.99, 9.16, 4.03], [4.35, 6.36, 4.77], [4.64, 1.55, 3.77], [7.18, 8.59, 2.47], [9.05, 8.38, 4.24], [6.16, 0.79, 10.14], [9.76, 4.78, 7.27], [2.83, 4.43, 9.27], [3.08, 2.46, 10.53], [0.0, 10.88, 3.1], [6.94, 2.1, 4.1], [6.6, 9.05, 10.87], [7.53, 3.54, 1.93], [8.72, 5.62, 2.22], [0.48, 9.96, 5.67], [1.75, 0.75, 0.51], [5.3, 3.28, 5.27], [10.58, 0.01, 0.65], [3.96, 0.31, 10.95], [10.27, 5.3, 4.64], [10.16, 6.86, 0.79], [8.69, 1.97, 10.49], [5.92, 6.42, 1.66], [5.05, 4.23, 0.33], [8.02, 4.95, 0.08], [8.85, 6.81, 6.32], [4.44, 1.52, 6.56], [5.95, 5.67, 7.66], [7.21, 0.98, 1.63], [9.82, 3.62, 9.26], [2.22, 2.27, 8.37], [2.52, 6.14, 7.64], [9.41, 1.63, 3.14], [9.36, 9.56, 1.83], [0.14, 2.89, 7.39], [2.3, 7.85, 10.17]], "Si": [[5.04, 0.19, 7.23], [8.4, 9.39, 3.13], [10.17, 5.88, 6.15], [7.84, 1.22, 3.08], [7.55, 10.01, 7.74], [4.67, 5.46, 1.19], [6.2, 8.19, 9.58], [3.15, 5.81, 3.83], [8.18, 8.1, 5.6]], "Y": [[1.37, 7.28, 1.04], [6.61, 2.78, 0.06], [1.54, 9.12, 4.11], [8.15, 10.88, 11.0], [4.72, 7.31, 6.76], [7.81, 7.26, 0.76], [8.09, 5.17, 8.83], [5.5, 7.7, 3.43]]}}, "density": {"method": "The volume that VASP's r²SCAN+rVV10 gave after the learned potential's quench.", "known_error": "It was 4% from the measured density (root mean square) in 45 oxide glasses and dense films.", "g_per_cm3": 2.73}, "thermal_conductivity": {"method": "Calculated by the harmonic theory of Allen and Feldman, in r²SCAN+rVV10 without spin, by our plane-wave PAW DFT code. That relaxed the cell's atoms again at its volume, to 0.003 eV/Å, and found its force constants by perturbation theory, at 500 eV and Γ. They were interpolated to 4×4×4 wavevectors, with the long-ranged forces of the Born charges. A mode's diffusivity sums its couplings to the others by the heat flux, and we gave that sum's delta function a Gaussian's standard deviation of 1.6 meV, which is four spacings of the lower half of the modes. The modes have Bose–Einstein statistics, and the structure is frozen at every temperature. Anharmonicity, the long free paths of sound waves, any electrons' heat and a film's interfaces are left out.", "known_error": "It usually reads low, and it failed its check on films. For about 55 bulk oxide glasses at room temperature, it gave a median 0.8 of the measured value, and 0.65 to 1.1 for eight in ten. About a quarter of those were measured as diffusivities, which we multiplied by our own heat capacities. For 19 oxide and nitride films the median was 0.8 too, but that range was 0.5 to 1.6, and it predicted the changes between one laboratory's films no better than assuming none. In–Zn and In–Ga–Zn oxides read 0.45 to 0.75, and no oxide of Hf or Zr could be checked. Other temperatures are nearly unchecked, and the cold values can be much lower still, as Si₃N₄'s was at 100 K.", "at_300_k_w_per_m_k": 0.584, "along_x_y_and_z_at_300_k_w_per_m_k": [0.583, 0.597, 0.573], "by_temperature_w_per_m_k": {"100 K": 0.326, "150 K": 0.422, "200 K": 0.49, "250 K": 0.542, "300 K": 0.584, "400 K": 0.647, "500 K": 0.69, "600 K": 0.721}}, "dielectric_response": {"method": "Perturbation theory in r²SCAN+rVV10 by our DFT code, on a shifted 2×2×2 mesh, with the ions' part from the harmonic modes at Γ. One soft mode can dominate that part in a cell.", "known_error": "These weren't themselves checked against measurements. In 356 oxide cells both constants were a median 2% above those of a method in VASP, whose static constant erred by about 25% against measured oxides. That one was 1.6 to 1.8 times too high for five of nine films with much La or Zr, and only 0.4 to 0.6 of the four highest measured constants, those of Nb₂O₅, SrTa₂O₆, LaLuO₃ and a bismuth borate.", "electronic_dielectric_constant": 2.5, "static_dielectric_constant": 5.78, "mean_born_charges_e": {"B": 2.26, "O": -1.7, "Si": 3.22, "Y": 3.53}}, "run_times": ["r²SCAN+rVV10 relaxation, perturbation theory with a field and Allen–Feldman sums in our DFT code (102 atoms): 422 s on 16 vCPUs (AMD EPYC)."]}